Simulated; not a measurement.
{"formula": "Y2Mg3Ag", "space_group": "Pmm2", "property": "Bader charges", "method": {"name": "r²SCAN, with Bader's analysis of the density", "program": "our DFT code", "known_error": "In our tests on over 100 crystals, our DFT code's and VASP's mean charges of an element differed by 0.01 e in the median, and by about 0.3 e at most, in perchlorates, where our DFT code's match a calculation with all the electrons."}, "notes": ["Sites are numbered by element in the order of the structure's list, and are given only where an element's atoms differ by 0.05 e or more.", "A Bader charge is not an oxidation state: in a salt it's usually smaller, and in an alloy it also counts how the atoms share the space.", "Our own script averages the atoms' charges, and gives any maximum of the density on a bond between two like atoms of a non-metal or metalloid to those atoms.", "Electrons between the atoms, as in an electride, count as an atom's unless the density has a maximum there."], "caution": "Some of these results are doubtful; see the notes after them.", "structure": {"cell": {"a": 3.418, "b": 5.028, "c": 8.711}, "sites": [["Y", "1a", 0, 0, 0], ["Y", "1b", 0, 0.5, 0.464], ["Mg", "1c", 0.5, 0, 0.3159], ["Mg", "1c", 0.5, 0, 0.6526], ["Mg", "1d", 0.5, 0.5, 0.8214], ["Ag", "1d", 0.5, 0.5, 0.1492]], "relaxed_in": "r²SCAN", "starting_structure": "a calculated one from the Alexandria database"}, "values": {"mean_charges_e": {"Y": 1.17, "Mg": null, "Ag": -2.28}, "charges_of_unlike_sites_e": {"Y1": 1.23, "Y2": 1.1}, "mean_basin_volumes_Å3": {"Y": 21.6, "Mg": 17.8, "Ag": 38.9}, "electrons_outside_the_atoms_per_formula_unit": null}, "ground_state": {"method": "r²SCAN", "program": "our DFT code", "energy_above_hull_meV_per_atom": 87, "magnetic_order": "ferromagnetic", "kind_of_order_is_decided_in_this_method": false}, "notes_on_the_results": {"notes": ["The density has maxima away from the nuclei, whose 1.43 electrons per formula unit belong to no atom.", "Some are so faint that a small change of the density could remove them. Mg has +0.46 e with them and about −0.02 without, so its charge is not settled.", "The basins leave out 9% of the cell, where the density is under 0.001 electrons per bohr³ or belongs to no atom.", "The remaining notes are on the crystal's structure and ground state.", "The magnetic order is undecided, since the lowest states are too close to rank with confidence. DFT often gives a metal weak moments that the real one lacks, so this one's may not be real."]}, "run_times": {"this_property": ["Our DFT code, r²SCAN single point with Bader charges (6 atoms, 560 k-points, spin-polarised): 2.2 min on 4 vCPUs (Intel Xeon)."]}}